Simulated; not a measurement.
{"formula": "La2O2(O2)", "space_group": "C2/m", "property": "Raman spectrum", "method": {"name": "harmonic modes at Γ, from force constants, Born charges and Raman tensors by perturbation theory in r²SCAN, with Placzek's formula for a powder's areas at 532 nm and 300 K, off resonance", "program": "The DFT code, with our own scripts for the modes, their symmetries and their areas", "known_error": "In our tests on 40 insulators, half of 110 measured Raman lines were met within 1.4%, and nine in ten within 7%; the line of largest area was the one that is measured strongest in 8 of 10 crystals (whose spectra we took from memory), and no efficiency was set against a measured one."}, "notes": ["Strongest means of largest area. Widths aren't calculated, and a narrow line may stand taller.", "Only a few kinds of bond are examined in naming a mode's motion, so it may also stretch others.", "The remaining notes are on the crystal's structure and ground state.", "The gap in r²SCAN is typically 20 to 30% too narrow, by our tests."], "values": {"lines_allowed_by_symmetry": 9, "strongest_line_cm-1": 870, "strongest_line_percent_of_area": 33, "strongest_line_efficiency_1e-9_per_cm_per_sr": 300, "total_efficiency_1e-9_per_cm_per_sr": 890, "lines": [{"frequency_cm-1": 101, "symmetry": "Bg", "area_percent_of_strongest": 12, "kinetic_energy_and_motion": "La 94%"}, {"frequency_cm-1": 103, "symmetry": "Ag", "area_percent_of_strongest": 15, "kinetic_energy_and_motion": "La 98%"}, {"frequency_cm-1": 197, "symmetry": "Ag", "area_percent_of_strongest": 19, "kinetic_energy_and_motion": "La 93%"}, {"frequency_cm-1": 261, "symmetry": "Bg", "area_percent_of_strongest": 24, "kinetic_energy_and_motion": "O 95%; turns O₂ groups"}, {"frequency_cm-1": 298, "symmetry": "Ag", "area_percent_of_strongest": 16, "kinetic_energy_and_motion": "O 98%; turns O₂ groups"}, {"frequency_cm-1": 359, "symmetry": "Ag", "area_percent_of_strongest": 35, "kinetic_energy_and_motion": "O 98%"}, {"frequency_cm-1": 373, "symmetry": "Bg", "area_percent_of_strongest": 55, "kinetic_energy_and_motion": "O 99%; stretches La–O"}, {"frequency_cm-1": 393, "symmetry": "Ag", "area_percent_of_strongest": 25, "kinetic_energy_and_motion": "O 96%"}, {"frequency_cm-1": 870, "symmetry": "Ag", "area_percent_of_strongest": 100, "kinetic_energy_and_motion": "O 100%; stretches O–O"}], "optical_modes_by_where_symmetry_allows_them": {"Raman": "6Ag + 3Bg", "infrared": "2Au + 4Bu"}, "mean_electronic_permittivity": 4.09}, "structure": {"cell": {"a": 6.811, "b": 4.126, "c": 6.684, "beta": 97.84}, "sites": [["La", "4i", 0.2009, 0, 0.2312], ["O", "4i", 0.1533, 0, 0.8614], ["O", "4i", 0.4271, 0, 0.5728]], "relaxed_in": "r²SCAN", "starting_structure": "a calculated one from the Open Quantum Materials Database"}, "ground_state": {"method": "r²SCAN", "program": "dft", "energy_above_hull_meV_per_atom": 0, "magnetic_order": "none"}, "notes_on_the_results": {"notes": ["In the vibration at 870 cm⁻¹, with the largest move of an atom taken as 0.1 Å, the first-order changes of length include +0.20 Å for O–O (1.48 Å long) and −0.06 to +0.04 Å for La–O (2.41 to 2.69 Å long, and changing most at 2.65).", "For the three strongest lines, the sites with at least 15% of the kinetic energy are: O2 (100%) in the Ag line at 870 cm⁻¹; O1 (93%) in the Bg line at 373 cm⁻¹; O1 (92%) in the Ag line at 359 cm⁻¹. An element's sites are numbered in the structure's order.", "A separate calculation of its harmonic spectrum, by frozen waves, found no imaginary mode at its own wavevectors."]}, "run_times": {"this_property": ["r²SCAN DFPT Γ-point phonons, permittivity and Born charges with their ground state (6 atoms, 108 k-points, further k-points of its own for the field's response): 23 s on 4 vCPUs (Intel Xeon 6975P-C).", "r²SCAN DFPT Raman tensors and χ⁽²⁾ with their ground state (6 atoms, 48 k-points, 75-point k-mesh for the density and further k-points of its own for the field's response): 28 s on 16 vCPUs (Intel Xeon).", "Together these used 9.0 vCPU-minutes."]}}